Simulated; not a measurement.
{"guest": "B", "face": "Ti₅Si₃(0001)", "about": "B on the face and between the atoms under it. That bears on whether it gathers at the face of a growing film of Ti5Si3, or is buried in it. The face was cut from the crystal with a = 7.44, c = 5.10 Å, with Si and Ti outermost. In r²SCAN+rVV10 a thinner clean slab has a lower magnetic state, which isn't used.", "coverage": "1 B atom in the cell, or 2.1 on each nm²", "method": "Plane-wave PAW DFT in VASP 6.6.1, with its usual datasets at 450 eV. rev-vdW-DF2 made the structures, from the proposals of the learned potential PET-MAD. RPBE, BEEF-vdW and r²SCAN+rVV10 are single points on those, with all lengths scaled to each one's own lattice. The face is an ideal one, in a small cell with no other defect, and energies are electronic unless they say otherwise. The slab is Ti28Si18, 12.8 Å thick with its lowest 16 atoms held, in a cell of 0.48 nm² by 26.3 Å. Its k-mesh is 3×3 for structures and 5×5 for energies, which are extrapolated from a Gaussian smearing of 0.2 eV, and have a dipole correction. The slab's runs have no spin, and each state was tested for a magnet from one start in rev-vdW-DF2. Against rev-vdW-DF2's, lengths are +1.1% in RPBE, +0.2% in BEEF-vdW, +0.0% in r²SCAN+rVV10. A depth is measured from the surface that a ball of radius 4 Å traces as it rolls over the film's nuclei. An atom is on the face where that is negative, shallow down to 2.15 Å, and deep from there to 4.3 Å.", "search": "PET-MAD relaxed 184 starts of the atom, on the face and under it, and found 12 minima that leave the other atoms on their sites. DFT relaxed the lowest few of each zone. A zone's state is the lowest that ended there. Any structure in which whole planes of the film had slid was set aside, even if lower, since these values are for the unfaulted film. PET-MAD then tried 13 bands between near minima, and 48 pushes of the atom. A top is the highest saddle that DFT converged on the lowest route that was found between two states, and was followed down on both sides. A route may begin at any site on the face whose depth is less than −0.8 Å, since moves along the face are taken to be easier. A lower state or route may exist, and a hop this near the face needn't have the bulk's barrier.", "known_errors": ["Our check against measurements, mostly quoted ones, had only lone atoms in pure metals, with no halogen and only two on a lattice site. It added the interstitials' zero-point energies. For the deepest H's energy against the enthalpy of solution in the bulk, in 14 cases (H), rev-vdW-DF2 was off by a mean 0.11 eV (24% of their mean size), and by 21% in the changes between them, which met our mark. The first figure is 42% in RPBE, 52% in BEEF-vdW and 23% in r²SCAN+rVV10. For the face's state against the deepest, beside the enthalpy of segregation, in 15 cases (C, S, Si and H), rev-vdW-DF2 was off by a mean 0.29 eV (23% of their mean size), and by 56% in the changes between them, which missed our mark. The first figure is 25% in RPBE, 25% in BEEF-vdW and 30% in r²SCAN+rVV10. Those on a lattice site were off by 0.70 eV (50%) and 0.75 eV (79%), against measurements that we had marked beforehand as weak.", "For the barriers against measured ones, most of which are of diffusion in the bulk and were set beside the inner hop's, in 15 cases (C, H, N and O), rev-vdW-DF2 was off by a mean 0.24 eV (18% of their mean size), and by 34% in the changes between them, which missed our mark. The first figure is 17% in RPBE, 19% in BEEF-vdW and 19% in r²SCAN+rVV10.", "In random samples, the differences between a case's states and tops moved by a mean 0.01 eV (1% of their mean size) and at most 0.10 eV, in 174 cases, with two more k-points each way in rev-vdW-DF2. Lone atoms' formation energies then moved by a mean 0.01 eV (1% of their mean size) and at most 0.14 eV, in 171 cases. The Bader charges' grid wasn't tested.", "Our DFT code, a second code with its own datasets, differed on the energies between states and tops by a mean 0.02 eV (1% of their mean size) and at most 0.14 eV, in 122 cases, and in r²SCAN+rVV10 by a mean 0.02 eV (1% of their mean size) and at most 0.15 eV, in 122 cases. It didn't repeat the formation energies.", "On lattice sites, a larger slab moved those differences in rev-vdW-DF2 by a mean 0.11 eV (13% of their mean size) and at most 0.53 eV, in 18 cases, and the formation energies by a mean 0.09 eV (5% of their mean size) and at most 0.59 eV, in 20 cases.", "Between the atoms, a larger slab moved those differences in rev-vdW-DF2 by a mean 0.08 eV (4% of their mean size) and at most 0.37 eV, in 9 cases, and the formation energies by a mean 0.05 eV (4% of their mean size) and at most 0.20 eV, in 9 cases.", "With three times the starts, on the same potential, 1 of 119 states and 1 of 15 tops were new or over 0.05 eV lower."], "states": {"on the face": {"formation_energy_eV": {"from": "BH3 less 3/2 H2, in the gas", "rev-vdW-DF2": -0.41, "RPBE": -0.18, "BEEF-vdW": -0.19, "r²SCAN+rVV10": -0.37, "range": "0.23 eV, 80% of their mean size", "signs": "agree"}, "in_rev-vdW-DF2": {"depth_Å": -1.34, "height_over_the_clean_face's_outermost_atoms_Å": 0.85, "nearest_neighbours_Å": {"Si": [2.07], "Ti": [2.08, 2.08, 2.3]}, "bader_charge_e": -1.24, "largest_move_of_a_film_atom_Å": 0.51, "strain_energy_of_the_film_without_its_guests_on_the_structures_mesh_eV": 0.48, "wavenumbers_cm-1": "400 473 609", "it_and_its_neighbours_Å": "B 0.00 0.00 0.85; Si 0.99 -1.72 0.26; Ti -1.43 -1.10 -0.18; Ti 1.67 0.69 -0.18; Ti -1.03 1.78 -0.18"}}, "shallow": {"formation_energy_eV": {"from": "BH3 less 3/2 H2, in the gas", "rev-vdW-DF2": -2.63, "RPBE": -2.25, "BEEF-vdW": -2.33, "r²SCAN+rVV10": -2.61, "range": "0.38 eV, 15% of their mean size", "signs": "agree"}, "energy_over_that_on_the_face_eV": {"rev-vdW-DF2": -2.21, "RPBE": -2.06, "BEEF-vdW": -2.14, "r²SCAN+rVV10": -2.25, "range": "0.19 eV, 9% of their mean size", "signs": "agree"}, "in_rev-vdW-DF2": {"depth_Å": 0.71, "height_over_the_clean_face's_outermost_atoms_Å": -1.28, "nearest_neighbours_Å": {"Ti": [2.16, 2.16, 2.16, 2.25, 2.25, 2.25]}, "bader_charge_e": -1.64, "largest_move_of_a_film_atom_Å": 0.09, "strain_energy_of_the_film_without_its_guests_on_the_structures_mesh_eV": 0.08, "wavenumbers_cm-1": "532 583 586", "it_and_its_neighbours_Å": "B 0.00 0.00 -1.28; Ti 1.83 0.00 -0.14; Ti -0.91 1.58 -0.14; Ti -0.91 -1.58 -0.14; Ti 0.91 -1.58 -2.60; Ti -1.83 0.00 -2.60; Ti 0.91 1.58 -2.60"}}, "deep": {"formation_energy_eV": {"from": "BH3 less 3/2 H2, in the gas", "rev-vdW-DF2": -2.34, "RPBE": -1.92, "BEEF-vdW": -2.02, "r²SCAN+rVV10": -2.27, "range": "0.42 eV, 20% of their mean size", "signs": "agree"}, "energy_over_that_on_the_face_eV": {"rev-vdW-DF2": -1.92, "RPBE": -1.73, "BEEF-vdW": -1.83, "r²SCAN+rVV10": -1.9, "range": "0.19 eV, 10% of their mean size", "signs": "agree"}, "in_rev-vdW-DF2": {"depth_Å": 3.23, "height_over_the_clean_face's_outermost_atoms_Å": -3.84, "nearest_neighbours_Å": {"Ti": [2.22, 2.22, 2.22, 2.23, 2.23, 2.23]}, "bader_charge_e": -1.61, "largest_move_of_a_film_atom_Å": 0.07, "strain_energy_of_the_film_without_its_guests_on_the_structures_mesh_eV": 0.06, "wavenumbers_cm-1": "544 549 551", "it_and_its_neighbours_Å": "B 0.00 0.00 -3.84; Ti -1.80 0.00 -2.55; Ti 0.90 1.56 -2.55; Ti 0.90 -1.56 -2.55; Ti -0.91 -1.58 -5.12; Ti 1.83 0.00 -5.12; Ti -0.91 1.58 -5.12"}}}, "barriers": {"rates": "By transition-state theory for one atom, at kT/h over the highest in free energy of the top and the two states, with no tunnelling or count of equivalent paths. Only that atom vibrates, harmonically and as in rev-vdW-DF2, with modes under 50 cm⁻¹ raised to that. At a top it has the two modes across its own motion.", "°C": [200, 300, 400], "from the face to the shallow state": {"route": "PET-MAD's route has 1 saddle. DFT tried the tops of 2 routes.", "inward": {"barrier_eV": {"rev-vdW-DF2": 0.27, "RPBE": 0.22, "BEEF-vdW": 0.28, "r²SCAN+rVV10": 0.26, "range": "0.06 eV, 23% of their mean size"}, "rev-vdW-DF2_zero_point_change_to_the_top_eV": -0.01, "rev-vdW-DF2_prefactor_at_300_°C_per_s": "6.2e+12", "log10_rate_constant_per_s": {"rev-vdW-DF2": [10.0, 10.5, 10.9], "RPBE": [10.5, 10.9, 11.2], "BEEF-vdW": [9.9, 10.4, 10.8], "r²SCAN+rVV10": [10.0, 10.5, 10.9], "range": [0.6, 0.5, 0.4]}}, "outward": {"barrier_eV": {"rev-vdW-DF2": 2.48, "RPBE": 2.28, "BEEF-vdW": 2.42, "r²SCAN+rVV10": 2.51, "range": "0.23 eV, 9% of their mean size"}, "rev-vdW-DF2_zero_point_change_to_the_top_eV": -0.02, "rev-vdW-DF2_prefactor_at_300_°C_per_s": "7.9e+12", "log10_rate_constant_per_s": {"rev-vdW-DF2": [-13.3, -8.7, -5.5], "RPBE": [-11.2, -7.0, -4.0], "BEEF-vdW": [-12.7, -8.2, -5.0], "r²SCAN+rVV10": [-13.6, -9.0, -5.7], "range": [2.4, 2.0, 1.7]}}, "top_in_rev-vdW-DF2": {"depth_Å": -0.92, "height_over_the_clean_face's_outermost_atoms_Å": 0.3, "nearest_neighbours_Å": {"Si": [2.0], "Ti": [2.04, 2.04, 2.17]}, "bader_charge_e": -1.41, "largest_move_of_a_film_atom_Å": 0.58, "strain_energy_of_the_film_without_its_guests_on_the_structures_mesh_eV": 0.88, "wavenumbers_cm-1": "616 738", "it_and_its_neighbours_Å": "B 0.00 0.00 0.30; Si -1.99 0.00 0.14; Ti -0.32 -1.98 -0.03; Ti -0.32 1.98 -0.04; Ti 2.07 0.00 -0.35"}, "minima_on_its_two_sides_in_rev-vdW-DF2": {"outer": {"is": "on the face", "depth_Å": -1.34, "eV_against_the_top_on_the_structures_mesh": -0.26}, "inner": {"is": "shallow", "depth_Å": 0.71, "eV_against_the_top_on_the_structures_mesh": -2.49}}}, "from the shallow state to the deep state": {"route": "PET-MAD's route has 1 saddle.", "inward": {"barrier_eV": {"rev-vdW-DF2": 3.42, "RPBE": 3.42, "BEEF-vdW": 3.43, "r²SCAN+rVV10": 3.65, "range": "0.23 eV, 7% of their mean size"}, "rev-vdW-DF2_zero_point_change_to_the_top_eV": -0.04, "rev-vdW-DF2_prefactor_at_300_°C_per_s": "9.2e+12", "log10_rate_constant_per_s": {"rev-vdW-DF2": [-23.1, -16.8, -12.3], "RPBE": [-23.2, -16.8, -12.3], "BEEF-vdW": [-23.2, -16.8, -12.4], "r²SCAN+rVV10": [-25.6, -18.8, -14.1], "range": [2.5, 2.0, 1.8]}}, "outward": {"barrier_eV": {"rev-vdW-DF2": 3.13, "RPBE": 3.09, "BEEF-vdW": 3.12, "r²SCAN+rVV10": 3.31, "range": "0.22 eV, 7% of their mean size"}, "rev-vdW-DF2_zero_point_change_to_the_top_eV": -0.03, "rev-vdW-DF2_prefactor_at_300_°C_per_s": "8.8e+12", "log10_rate_constant_per_s": {"rev-vdW-DF2": [-20.1, -14.3, -10.2], "RPBE": [-19.7, -14.0, -9.9], "BEEF-vdW": [-20.0, -14.2, -10.1], "r²SCAN+rVV10": [-22.0, -15.9, -11.5], "range": [2.3, 1.9, 1.6]}}, "top_in_rev-vdW-DF2": {"depth_Å": 1.96, "height_over_the_clean_face's_outermost_atoms_Å": -2.61, "nearest_neighbours_Å": {"Ti": [2.08, 2.08, 2.08]}, "bader_charge_e": -1.23, "largest_move_of_a_film_atom_Å": 0.25, "strain_energy_of_the_film_without_its_guests_on_the_structures_mesh_eV": 0.65, "wavenumbers_cm-1": "553 558", "it_and_its_neighbours_Å": "B 0.00 0.00 -2.61; Ti -2.08 0.01 -2.59; Ti 1.05 -1.80 -2.59; Ti 1.04 1.80 -2.58"}, "minima_on_its_two_sides_in_rev-vdW-DF2": {"outer": {"is": "shallow", "depth_Å": 0.71, "eV_against_the_top_on_the_structures_mesh": -3.34}, "inner": {"is": "deep", "depth_Å": 3.23, "eV_against_the_top_on_the_structures_mesh": -3.06}}}}, "run_times": ["rev-vdW-DF2 single points on a crystal at several volumes in VASP (16 atoms): 1,258 s on 16 vCPUs (Intel Xeon).", "RPBE single points on a crystal at several volumes in VASP (16 atoms): 595 s on 16 vCPUs (AMD EPYC).", "BEEF-vdW single points on a crystal at several volumes in VASP (16 atoms): 1,285 s on 16 vCPUs (Intel Xeon).", "r²SCAN+rVV10 single points on a crystal at several volumes in VASP (16 atoms): 1,272 s on 16 vCPUs (Intel Xeon).", "a search with the learned potential PET-MAD, 6 runs (46 to 47 atoms): 3 to 557 s each on 16 vCPUs (AMD EPYC, Intel Xeon).", "rev-vdW-DF2 relaxation of a slab in VASP, with the learned potential PET-MAD choosing the steps, 7 runs (46 to 47 atoms): 528 to 1,066 s each on 16 vCPUs (AMD EPYC, Intel Xeon).", "rev-vdW-DF2 single point on a slab in VASP, with Bader's charges by critic2, 6 runs (46 to 47 atoms): 749 to 1,152 s each on 16 vCPUs (AMD EPYC, Intel Xeon).", "RPBE, BEEF-vdW and r²SCAN+rVV10 single points on a slab in VASP, 6 runs (46 to 47 atoms): 3,604 to 9,532 s each on 16 vCPUs (AMD EPYC, Intel Xeon).", "rev-vdW-DF2 test for spin in VASP (46 atoms): 6,282 s on 16 vCPUs (Intel Xeon).", "rev-vdW-DF2 test for spin, force constants of a guest, and single point without it in VASP, 5 runs (47 atoms): 1,742 to 7,377 s each on 16 vCPUs (AMD EPYC, Intel Xeon).", "rev-vdW-DF2 search for a saddle in VASP, with the learned potential PET-MAD choosing the steps, 3 runs (47 atoms): 871 to 2,012 s each on 16 vCPUs (AMD EPYC).", "rev-vdW-DF2 relaxations from a saddle's two sides in VASP, with the learned potential PET-MAD choosing the steps, 2 runs (47 atoms): 1,885 to 2,872 s each on 16 vCPUs (AMD EPYC).", "rev-vdW-DF2 relaxation of a molecule, and its single points in four functionals, in VASP, 2 runs (2 to 4 atoms): 132 to 462 s each on 16 vCPUs (AMD EPYC)."]}